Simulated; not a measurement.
{"formula": "NaCrSe2", "space_group": "R-3m", "property": "infrared spectrum", "method": {"name": "r²SCAN, from the harmonic vibrations at Γ and the Born charges, with those charges from Berry phases, and with the electronic permittivity in HSE06", "program": "dft", "known_error": "In our tests of r²SCAN on 200 measured infrared and Raman lines of 41 crystals, half of the frequencies were within 1.6% and nine in ten within 7%, soft ones worst, but no intensity was compared with a measurement; none of those tests was on a magnet."}, "notes": ["In our tests HSE06's electronic permittivity was 5% below the measured one in MnO, and 7 to 25% below PBEsol+U's in four oxides.", "By symmetry, the optical modes are A1g + Eg, seen in Raman spectra alone; and 2A2u + 2Eu, seen in infrared spectra alone.", "Only a few kinds of bond are examined in naming a mode's motion, so it may also stretch others.", "The lines are at their harmonic, transverse frequencies. Stability away from Γ wasn't calculated. Intensities are areas, averaged over directions and for a mole of the formula as it's written. A relative one has the largest as 100, and is null where symmetry forbids the line. Brackets give the direction of the field that is absorbed. Only the main shares of the kinetic energy are given.", "The remaining notes are on the crystal's structure and ground state.", "r²SCAN can choose the wrong magnetic order, or give one to a crystal that really has none."], "caution": "The crystal's structure or ground state is in some doubt; see the notes after the results.", "values": {"infrared_active_lines": 4, "strongest_line_cm-1": 238, "its_intensity_km_per_mol": 558, "total_intensity_km_per_mol": 832, "highest_polar_longitudinal_frequency_cm-1": 283, "lines": [{"frequency_cm-1": 131, "symmetry": "Eu (⊥ c)", "relative_intensity": 15, "raman_active": false, "kinetic_energy": "Na 90%"}, {"frequency_cm-1": 147, "symmetry": "Eg", "relative_intensity": null, "raman_active": true, "kinetic_energy": "Se 100%"}, {"frequency_cm-1": 180, "symmetry": "A2u (∥ c)", "relative_intensity": 32, "raman_active": false, "kinetic_energy": "Na 89%"}, {"frequency_cm-1": 186, "symmetry": "A1g", "relative_intensity": null, "raman_active": true, "kinetic_energy": "Se 100%"}, {"frequency_cm-1": 238, "symmetry": "Eu (⊥ c)", "relative_intensity": 100, "raman_active": false, "kinetic_energy": "Cr 73%, Se 26%", "motion": "stretches Cr–Se"}, {"frequency_cm-1": 277, "symmetry": "A2u (∥ c)", "relative_intensity": 3, "raman_active": false, "kinetic_energy": "Cr 77%, Se 22%", "motion": "stretches Cr–Se"}]}, "structure": {"cell": {"a": 3.762, "c": 20.287}, "sites": [["Na", "3a", 0, 0, 0], ["Cr", "3b", 0, 0, 0.5], ["Se", "6c", 0, 0, 0.2342]], "relaxed_in": "r²SCAN", "starting_structure": "a measured one from the Crystallography Open Database"}, "ground_state": {"method": "r²SCAN", "program": "dft", "energy_above_hull_meV_per_atom": 0, "magnetic_order": "ferromagnetic", "kind_of_order_is_decided_in_this_method": false}, "notes_on_the_results": {"notes": ["The Born charges, as means over directions and each element's atoms, are 1.35 for Na, 2.19 for Cr and −1.77 for Se. A line's dipole needn't follow from the mean Born charges, since their principal values run from 1.09 to 1.87 for Na, from 0.59 to 2.99 for Cr and from −2.04 to −1.23 for Se.", "The remaining notes are on the crystal's structure and ground state.", "The magnetic order is undecided, since the lowest states are too close to rank with confidence.", "The gap depends on the order: in r²SCAN and on the same k-points, another state, with opposed spins and no net moment, has a gap that is 0.25 eV wider.", "Without a U, the gap in r²SCAN of a compound with moments on an open d shell can be several times too narrow."]}, "run_times": {"this_property": ["r²SCAN finite-difference Γ-point phonons with their ground state (4 atoms, 256 k-points, spin-polarised): 29 s on 16 vCPUs (Intel Xeon).", "r²SCAN single point with Berry-phase polarisation (4 atoms, 10×10×10 k-mesh, spin-polarised): 9 s on 4 vCPUs (AMD EPYC).", "r²SCAN single point with Berry-phase polarisation, 4 runs (4 atoms, 10×10×10 k-mesh, spin-polarised): 12 to 20 s each on 16 vCPUs (Intel Xeon), summing to 64 s.", "HSE06 single point (4 atoms, 108 k-points, spin-polarised): 8 s on 16 vCPUs (Intel Xeon).", "HSE06 DFPT permittivity and Born charges with their ground state (4 atoms, 108 k-points, further k-points of its own for the field's response, spin-polarised): 4.8 min on 16 vCPUs (Intel Xeon).", "Together these used 1.7 vCPU-hours."]}}